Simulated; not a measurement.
{"series": "elimination from an adsorbed fragment, as the site changes (reaction: SnH₂* → Sn* + H₂(g); crystal: Ge; face: (001)-2×1; cover of the other sites: none)", "what_changes": "the site", "about": "These values are gathered from the members' own records, and the series may have further members that aren't given here. A pair of members is compared in the methods that have both. The methods disagree on it if two put it in opposite orders, each by more than any stated margin, and it's otherwise too close to tell if one is within that margin. Signs are counted likewise. A percentage is null where the mean size is within the margin. Agreement between methods doesn't show that they're right.", "quantities": [{"quantity": "the barrier from the lowest earlier minimum on the surface to the saddle, in eV", "methods_and_checks": ["Plane-wave PAW DFT on slabs in the DFT code, with no zero-point terms. A learned potential proposed the structures, r²SCAN+rVV10 converged them, and any other method is a single point on those. This sort of step hasn't been checked against measurements. Where 17 of our saddles' energies from the gas were set against experiments, mostly for small molecules on silicon and metals, r²SCAN+rVV10 was off by 0.38 eV on average (70% of their mean size), and too low in 16. On the same structures the error was 0.30 eV (55%) in rev-vdW-DF2, 0.28 eV (51%) in RPBE. RPBE has no dispersion term, so can put a state that dispersion binds, as it does a large adsorbed molecule, far too high. The methods' agreement is therefore also counted without it."], "members": [{"member": "bridging neighbouring atoms of two dimers in one row (Ge and Ge)", "note": "Its own record lists a doubt. In its lowest product a fragment is also bonded to a further atom of the surface, and other members may have missed such a form.", "r²SCAN+rVV10": 0.89, "HSE06-D3(BJ)": 0.94, "rev-vdW-DF2": 0.74, "RPBE": 0.8}, {"member": "bridging the two atoms of one dimer (Ge and Ge)", "note": "Its own record lists a doubt. In its lowest product a fragment is also bonded to a further atom of the surface, and other members may have missed such a form.", "r²SCAN+rVV10": 0.82, "HSE06-D3(BJ)": 0.89, "rev-vdW-DF2": 0.74, "RPBE": 0.75}], "agreement": {"margin": 0.03, "all methods but RPBE": {"on_each_member's_sign": {"agree": 2, "disagree": 0}, "on_each_pair's_order": {"agree": 0, "disagree": 0, "too_close_to_tell": 1}}, "all methods": {"on_each_member's_sign": {"agree": 2, "disagree": 0}, "on_each_pair's_order": {"agree": 0, "disagree": 0, "too_close_to_tell": 1}}, "HSE06-D3(BJ) against r²SCAN+rVV10": {"on_each_member's_sign": {"agree": 2, "disagree": 0}, "on_each_pair's_order": {"agree": 1, "disagree": 0}, "mean_difference": 0.06, "mean_absolute_difference_as_percent_of_the_mean_size": 7.0, "mean_absolute_difference_in_changes_between_members_as_percent_of_their_mean_size": 28.6}, "rev-vdW-DF2 against r²SCAN+rVV10": {"on_each_member's_sign": {"agree": 2, "disagree": 0}, "on_each_pair's_order": {"agree": 0, "disagree": 0, "too_close_to_tell": 1}, "mean_difference": -0.115, "mean_absolute_difference_as_percent_of_the_mean_size": 13.5, "mean_absolute_difference_in_changes_between_members_as_percent_of_their_mean_size": 100.0}, "RPBE against r²SCAN+rVV10": {"on_each_member's_sign": {"agree": 2, "disagree": 0}, "on_each_pair's_order": {"agree": 1, "disagree": 0}, "mean_difference": -0.08, "mean_absolute_difference_as_percent_of_the_mean_size": 9.4, "mean_absolute_difference_in_changes_between_members_as_percent_of_their_mean_size": 28.6}}}, {"quantity": "the largest rise on the whole way from the reactants to the products, any desorption included, in eV", "methods_and_checks": ["Plane-wave PAW DFT on slabs in the DFT code, with no zero-point terms. A learned potential proposed the structures, r²SCAN+rVV10 converged them, and any other method is a single point on those. This sort of step hasn't been checked against measurements. Where 17 of our saddles' energies from the gas were set against experiments, mostly for small molecules on silicon and metals, r²SCAN+rVV10 was off by 0.38 eV on average (70% of their mean size), and too low in 16. On the same structures the error was 0.30 eV (55%) in rev-vdW-DF2, 0.28 eV (51%) in RPBE. RPBE has no dispersion term, so can put a state that dispersion binds, as it does a large adsorbed molecule, far too high. The methods' agreement is therefore also counted without it."], "members": [{"member": "bridging neighbouring atoms of two dimers in one row (Ge and Ge)", "note": "Its own record lists a doubt. In its lowest product a fragment is also bonded to a further atom of the surface, and other members may have missed such a form.", "r²SCAN+rVV10": 0.89, "HSE06-D3(BJ)": 0.94, "rev-vdW-DF2": 0.74, "RPBE": 0.8}, {"member": "bridging the two atoms of one dimer (Ge and Ge)", "note": "Its own record lists a doubt. In its lowest product a fragment is also bonded to a further atom of the surface, and other members may have missed such a form.", "r²SCAN+rVV10": 0.82, "HSE06-D3(BJ)": 0.89, "rev-vdW-DF2": 0.74, "RPBE": 0.75}], "agreement": {"margin": 0.03, "all methods but RPBE": {"on_each_member's_sign": {"agree": 2, "disagree": 0}, "on_each_pair's_order": {"agree": 0, "disagree": 0, "too_close_to_tell": 1}}, "all methods": {"on_each_member's_sign": {"agree": 2, "disagree": 0}, "on_each_pair's_order": {"agree": 0, "disagree": 0, "too_close_to_tell": 1}}, "HSE06-D3(BJ) against r²SCAN+rVV10": {"on_each_member's_sign": {"agree": 2, "disagree": 0}, "on_each_pair's_order": {"agree": 1, "disagree": 0}, "mean_difference": 0.06, "mean_absolute_difference_as_percent_of_the_mean_size": 7.0, "mean_absolute_difference_in_changes_between_members_as_percent_of_their_mean_size": 28.6}, "rev-vdW-DF2 against r²SCAN+rVV10": {"on_each_member's_sign": {"agree": 2, "disagree": 0}, "on_each_pair's_order": {"agree": 0, "disagree": 0, "too_close_to_tell": 1}, "mean_difference": -0.115, "mean_absolute_difference_as_percent_of_the_mean_size": 13.5, "mean_absolute_difference_in_changes_between_members_as_percent_of_their_mean_size": 100.0}, "RPBE against r²SCAN+rVV10": {"on_each_member's_sign": {"agree": 2, "disagree": 0}, "on_each_pair's_order": {"agree": 1, "disagree": 0}, "mean_difference": -0.08, "mean_absolute_difference_as_percent_of_the_mean_size": 9.4, "mean_absolute_difference_in_changes_between_members_as_percent_of_their_mean_size": 28.6}}}, {"quantity": "the reaction energy, in eV", "methods_and_checks": ["Plane-wave PAW DFT on slabs in the DFT code, with no zero-point terms. A learned potential proposed the structures, r²SCAN+rVV10 converged them, and any other method is a single point on those. This sort of step hasn't been checked against measurements. Where 17 of our saddles' energies from the gas were set against experiments, mostly for small molecules on silicon and metals, r²SCAN+rVV10 was off by 0.38 eV on average (70% of their mean size), and too low in 16. On the same structures the error was 0.30 eV (55%) in rev-vdW-DF2, 0.28 eV (51%) in RPBE. RPBE has no dispersion term, so can put a state that dispersion binds, as it does a large adsorbed molecule, far too high. The methods' agreement is therefore also counted without it."], "members": [{"member": "bridging neighbouring atoms of two dimers in one row (Ge and Ge)", "note": "Its own record lists a doubt. In its lowest product a fragment is also bonded to a further atom of the surface, and other members may have missed such a form.", "r²SCAN+rVV10": 0.0, "HSE06-D3(BJ)": 0.0, "rev-vdW-DF2": -0.22, "RPBE": -0.23}, {"member": "bridging the two atoms of one dimer (Ge and Ge)", "note": "Its own record lists a doubt. In its lowest product a fragment is also bonded to a further atom of the surface, and other members may have missed such a form.", "r²SCAN+rVV10": -0.13, "HSE06-D3(BJ)": -0.14, "rev-vdW-DF2": -0.46, "RPBE": -0.44}], "agreement": {"margin": 0.03, "all methods but RPBE": {"on_each_member's_sign": {"agree": 1, "disagree": 0, "too_close_to_tell": 1}, "on_each_pair's_order": {"agree": 1, "disagree": 0}}, "all methods": {"on_each_member's_sign": {"agree": 1, "disagree": 0, "too_close_to_tell": 1}, "on_each_pair's_order": {"agree": 1, "disagree": 0}}, "HSE06-D3(BJ) against r²SCAN+rVV10": {"on_each_member's_sign": {"agree": 1, "disagree": 0, "too_close_to_tell": 1}, "on_each_pair's_order": {"agree": 1, "disagree": 0}, "mean_difference": -0.005, "mean_absolute_difference_as_percent_of_the_mean_size": 7.7, "mean_absolute_difference_in_changes_between_members_as_percent_of_their_mean_size": 7.7}, "rev-vdW-DF2 against r²SCAN+rVV10": {"on_each_member's_sign": {"agree": 1, "disagree": 0, "too_close_to_tell": 1}, "on_each_pair's_order": {"agree": 1, "disagree": 0}, "mean_difference": -0.275, "mean_absolute_difference_as_percent_of_the_mean_size": 423.1, "mean_absolute_difference_in_changes_between_members_as_percent_of_their_mean_size": 84.6}, "RPBE against r²SCAN+rVV10": {"on_each_member's_sign": {"agree": 1, "disagree": 0, "too_close_to_tell": 1}, "on_each_pair's_order": {"agree": 1, "disagree": 0}, "mean_difference": -0.27, "mean_absolute_difference_as_percent_of_the_mean_size": 415.4, "mean_absolute_difference_in_changes_between_members_as_percent_of_their_mean_size": 61.5}}}]}